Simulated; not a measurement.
{"formula": "CH7ClCuN2O6", "space_group": "Pnma", "property": "orbital make-up of the electronic states", "method": {"name": "r²SCAN+U+rVV10 (U = 3 eV on Cu), with Löwdin's projections of the states", "program": "our DFT code", "known_error": "In our tests on eleven compounds of Cr to Ni, VASP's U, which acts on other orbitals than our DFT code's, gave the d states 1 to 9 points more of the valence edge, in one made the lowest empty state another band's, and moved the d states' centre up by up to 0.4 eV and the anion's p down by up to 0.6 in the five where those were compared, while another choice of orbitals often changes a share by 10 to 60% of itself."}, "notes": ["Our DFT code projects the states on free atoms' orbitals, made orthogonal by Löwdin's method, and our own script averages over energy, so counts and shares are approximate.", "A shell's centre is the mean energy of the middle 80% of its filled states, over all its element's atoms, and its marks are the means around their 10% and 90% points. Its count includes its share of the bonds, so a formally empty shell has one too.", "What a shell has below the lowest energy that is counted, as in the 2s bands of N, O and F, is left out, so its count can be short.", "Energies are from the valence-band top, and states are counted down to −12 eV. A shell may have gaps between its marks, so its centre is a mean and needn't be a level. Weight in a distant band can pull a mark far out, and the centre too.", "The U lowers the filled states of the shell that it acts on and raises the empty ones, so these figures depend on its size.", "The shares of the highest filled and the lowest empty state are means over any states that are degenerate with them. Those within 0.3 eV can differ, since a flatter band nearby can outweigh that state.", "The rest of the states lies in shells that aren't named, such as most elements' outer s, or in no orbital, as between the atoms. Most metals' empty p shells aren't projected on, so their neighbours' counts and shares take in part of that weight.", "The remaining notes are on the crystal's structure and ground state.", "In our tests on ten oxides and oxychlorides of divalent Cu, the gap in r²SCAN with a U missed measured ones by 0.4 eV on average, and was from 1.0 too narrow to 0.4 too wide.", "r²SCAN+U+rVV10 can choose the wrong magnetic order, or give one to a crystal that really has none."], "caution": "The crystal's structure or ground state is in some doubt; see the notes after the results.", "structure": {"cell": {"a": 7.287, "b": 7.703, "c": 12.218}, "sites": [["Cu", "4c", 0.1805, 0.25, 0.1379], ["C", "4c", 0.3191, 0.25, 0.3536], ["O", "4c", 0.3735, 0.25, 0.2554], ["O", "4c", 0.4234, 0.25, 0.0005], ["O", "4c", 0.4287, 0.25, 0.4334], ["O", "4c", 0.4906, 0.25, 0.8109], ["O", "8d", 0.232, 0.0964, 0.8772], ["N", "8d", 0.1823, 0.5059, 0.1303], ["H", "4c", 0.1717, 0.25, 0.3714], ["H", "8d", 0.0809, 0.5593, 0.1767], ["H", "8d", 0.1615, 0.5492, 0.0524], ["H", "8d", 0.1973, 0.0576, 0.6571], ["Cl", "4c", 0.3428, 0.25, 0.8916]], "relaxed_in": "r²SCAN+U+rVV10 (U = 3 eV on Cu)", "starting_structure": "a measured one from the Crystallography Open Database"}, "values": {"filled_shells": {"Cu 3d": {"electrons_per_atom": 9.3, "centre_eV": -3.11, "lower_mark_eV": -5.4, "upper_mark_eV": -1.5}, "C 2p": {"electrons_per_atom": 1.9, "centre_eV": -6.49, "lower_mark_eV": -9.5, "upper_mark_eV": -3.8}, "O 2p": {"electrons_per_atom": 4.7, "centre_eV": -3.76, "lower_mark_eV": -8.3, "upper_mark_eV": -1.3}, "N 2p": {"electrons_per_atom": 4.3, "centre_eV": -5.4, "lower_mark_eV": -6.9, "upper_mark_eV": -2.2}, "H 1s": {"electrons_per_atom": 0.5, "centre_eV": -6.46, "lower_mark_eV": -8.7, "upper_mark_eV": -3.1}, "Cl 3p": {"electrons_per_atom": 1.4, "centre_eV": -8.32, "lower_mark_eV": -8.5, "upper_mark_eV": -6.4}}, "shares_within_0.3_eV_of_the_valence_band_top_percent": {"O 2p": 40, "N 2p": 29, "Cu 3d": 21, "H 1s": 3, "C 2p": 1, "the rest": 7}, "shares_within_0.3_eV_of_the_conduction_band_bottom_percent": {"Cu 3d": 63, "O 2p": 14, "N 2p": 14, "H 1s": 1, "the rest": 7}, "shares_of_the_highest_filled_state_percent": {"O 2p": 36, "N 2p": 31, "Cu 3d": 20, "H 1s": 5, "the rest": 7}, "shares_of_the_lowest_empty_state_percent": {"Cu 3d": 64, "O 2p": 14, "N 2p": 13, "H 1s": 1, "the rest": 7}}, "ground_state": {"method": "r²SCAN+U+rVV10", "program": "our DFT code", "energy_above_hull_meV_per_atom": 461, "magnetic_order": "antiferromagnetic"}, "notes_on_the_results": {"notes": ["The remaining notes are on the crystal's structure and ground state.", "The electrons with a U may settle in several states, and this is the lowest that a search found in this cell."]}, "run_times": {"this_property": ["Our DFT code, r²SCAN+U+rVV10 single point with density of states (72 atoms, 48 k-points, 320-point k-mesh for the density of states, spin-polarised): 14 min on 16 vCPUs (AMD EPYC)."]}}